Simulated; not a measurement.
{"formula": "AgSbS3", "space_group": "R-3", "property": "infrared spectrum", "method": {"name": "r²SCAN+rVV10, from the harmonic vibrations at Γ and the Born charges, with the response to a field in r²SCAN", "program": "dft", "known_error": "In our tests of r²SCAN on 200 measured infrared and Raman lines of 41 crystals, half of the frequencies were within 1.6% and nine in ten within 7%, soft ones worst, but no intensity was compared with a measurement."}, "notes": ["By symmetry, the optical modes are 5Ag + 5Eg, seen in Raman spectra alone; and 4Au + 4Eu, seen in infrared spectra alone.", "Only a few kinds of bond are examined in naming a mode's motion, so it may also stretch others.", "The lines are at their harmonic, transverse frequencies. Stability away from Γ wasn't calculated. Intensities are areas, averaged over directions and for a mole of the formula as it's written. A relative one has the largest as 100, and is null where symmetry forbids the line. Brackets give the direction of the field that is absorbed. Only the main shares of the kinetic energy are given.", "The values leave out spin–orbit coupling.", "The remaining notes are on the crystal's structure and ground state.", "r²SCAN+rVV10 puts Cu's and Ag's filled d levels too high, so such a compound's gap is typically 0.6 to 1.1 eV too narrow, and can close."], "values": {"infrared_active_lines": 8, "strongest_line_cm-1": 251, "its_intensity_km_per_mol": 733, "total_intensity_km_per_mol": 1405, "highest_polar_longitudinal_frequency_cm-1": 336, "lines": [{"frequency_cm-1": 46, "symmetry": "Au (∥ c)", "relative_intensity": 1, "raman_active": false, "kinetic_energy": "Ag 67%, Sb 19%"}, {"frequency_cm-1": 68, "symmetry": "Eg", "relative_intensity": null, "raman_active": true, "kinetic_energy": "Ag 78%, S 22%"}, {"frequency_cm-1": 69, "symmetry": "Ag", "relative_intensity": null, "raman_active": true, "kinetic_energy": "Ag 99%"}, {"frequency_cm-1": 82, "symmetry": "Ag", "relative_intensity": null, "raman_active": true, "kinetic_energy": "Sb 84%"}, {"frequency_cm-1": 108, "symmetry": "Eu (⊥ c)", "relative_intensity": 5, "raman_active": false, "kinetic_energy": "Ag 51%, Sb 36%"}, {"frequency_cm-1": 151, "symmetry": "Eg", "relative_intensity": null, "raman_active": true, "kinetic_energy": "Sb 74%, S 24%"}, {"frequency_cm-1": 204, "symmetry": "Eu (⊥ c)", "relative_intensity": 60, "raman_active": false, "kinetic_energy": "S 82%"}, {"frequency_cm-1": 222, "symmetry": "Eg", "relative_intensity": null, "raman_active": true, "kinetic_energy": "S 65%, Ag 18%, Sb 17%", "motion": "stretches Ag–S"}, {"frequency_cm-1": 238, "symmetry": "Eg", "relative_intensity": null, "raman_active": true, "kinetic_energy": "S 97%", "motion": "stretches Sb–S"}, {"frequency_cm-1": 241, "symmetry": "Au (∥ c)", "relative_intensity": 0, "raman_active": false, "kinetic_energy": "S 97%", "motion": "stretches Ag–S"}, {"frequency_cm-1": 243, "symmetry": "Ag", "relative_intensity": null, "raman_active": true, "kinetic_energy": "S 100%"}, {"frequency_cm-1": 251, "symmetry": "Eu (⊥ c)", "relative_intensity": 100, "raman_active": false, "kinetic_energy": "S 80%, Sb 19%", "motion": "stretches Sb–S"}, {"frequency_cm-1": 272, "symmetry": "Ag", "relative_intensity": null, "raman_active": true, "kinetic_energy": "S 86%", "motion": "stretches Sb–S"}, {"frequency_cm-1": 275, "symmetry": "Au (∥ c)", "relative_intensity": 1, "raman_active": false, "kinetic_energy": "S 99%", "motion": "stretches Sb–S"}, {"frequency_cm-1": 310, "symmetry": "Eu (⊥ c)", "relative_intensity": 3, "raman_active": false, "kinetic_energy": "S 95%", "motion": "stretches Ag–S and Sb–S"}, {"frequency_cm-1": 316, "symmetry": "Ag", "relative_intensity": null, "raman_active": true, "kinetic_energy": "S 100%", "motion": "stretches Sb–S"}, {"frequency_cm-1": 320, "symmetry": "Au (∥ c)", "relative_intensity": 21, "raman_active": false, "kinetic_energy": "S 61%, Sb 39%", "motion": "stretches Sb–S"}, {"frequency_cm-1": 334, "symmetry": "Eg", "relative_intensity": null, "raman_active": true, "kinetic_energy": "S 92%", "motion": "stretches Sb–S and Ag–S"}]}, "structure": {"cell": {"a": 6.477, "c": 18.053}, "sites": [["Ag", "6c", 0, 0, 0.0841], ["Sb", "6c", 0, 0, 0.3351], ["S", "18f", 0.0049, 0.3783, 0.9164]], "relaxed_in": "r²SCAN+rVV10", "starting_structure": "a calculated one from the Alexandria database"}, "ground_state": {"method": "r²SCAN+rVV10", "program": "dft", "energy_above_hull_meV_per_atom": 37, "magnetic_order": "none"}, "notes_on_the_results": {"notes": ["The Born charges, as means over directions and each element's atoms, are 0.61 for Ag, 4.40 for Sb and −1.67 for S. A line's dipole needn't follow from the mean Born charges, since their principal values run from 2.58 to 5.31 for Sb and from −2.51 to −0.90 for S."]}, "run_times": {"this_property": ["r²SCAN+rVV10 finite-difference Γ-point phonons with their ground state (10 atoms, 200 k-points): 97 s on 16 vCPUs (Intel Xeon).", "r²SCAN DFPT permittivity and Born charges with their ground state (10 atoms, 200 k-points, further k-points of its own for the field's response): 66 s on 16 vCPUs (Intel Xeon).", "Together these used 43 vCPU-minutes."]}}